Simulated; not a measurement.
{"formula": "HfMnCo2Ir2Al2", "space_group": "P-4m2", "property": "magnetic ground state among collinear orders", "method": {"name": "r²SCAN", "program": "dft", "known_error": "On metals of V to Ni other than oxides and halides in our tests, it told rightly whether a magnet has a net moment or is an antiferromagnet in 82 of 96, made strong magnets' net moments 14% too large on average, and gave moments to 13 of 22 that have no magnetic order. Its competing phases and elements may have used any of our builds. Put on one zero, their energies agreed within 0.13 meV per atom in nine of ten, but about one magnetic run in fifty ended in another state."}, "notes": ["The moments are spins alone, and a site's is that within a sphere whose radius is about 0.4 of its atom's shortest bond.", "A label such as Al1 counts that element's sites, in the structure's order.", "The values with spin–orbit coupling rest on a further run, with no atom moved and the spins started along c. All the others leave it out.", "The polarisation is averaged over about 0.1 eV.", "Moments that are too large can reverse the polarisation's sign, as they do in iron.", "In our tests r²SCAN made most magnetic metals' net moments too large, a few by over half. A weak moment can be several times too large, and even a large one may not be real."], "caution": "Some of these results are doubtful; see the notes after them.", "values": {"magnetic_order": "ferromagnetic", "kind_of_order_is_decided_in_this_method": true, "net_moment_μB_per_formula_unit": 5.03, "magnetisation_T": 0.53, "site_moments_μB": {"Hf": -0.15, "Mn": 3.35, "Co": 1.22, "Ir": 0.05, "Al1": -0.04, "Al2": -0.08}, "spin_polarisation_at_fermi_level_percent": 77, "with_spin_orbit": {"sizes_of_spin_moments_μB": {"Mn": 3.35, "Co": 1.23}, "net_spin_moment_μB_per_formula_unit": 5.06}, "without_it_on_the_same_k_points": {"sizes_of_spin_moments_μB": {"Mn": 3.36, "Co": 1.22}, "net_spin_moment_μB_per_formula_unit": 5.02}, "list_of_orders": [{"order": "parallel spins", "energy_meV_per_magnetic_atom": 0}, {"order": "spins opposed in none of the Co–Mn pairs at 2.57 Å, all of the Co–Co pairs at 4.41 Å and all of the Co–Mn pairs at 5.14 Å", "energy_meV_per_magnetic_atom": 52}, {"order": "spins opposed in 1/4 of the Co–Mn pairs at 2.57 Å, half of the Co–Co pairs at 4.41 Å and 1/4 of the Co–Mn pairs at 5.14 Å", "energy_meV_per_magnetic_atom": 85}, {"order": "spins opposed in all of the Co–Mn pairs at 2.57 Å, all of the Co–Co pairs at 4.41 Å and none of the Co–Mn pairs at 5.14 Å", "energy_meV_per_magnetic_atom": 282}, {"order": "Co opposed to Mn (spins opposed in all of the Co–Mn pairs at 2.57 Å, none of the Co–Co pairs at 4.41 Å and all of the Co–Mn pairs at 5.14 Å)", "energy_meV_per_magnetic_atom": 317}]}, "structure": {"cell": {"a": 4.237, "c": 6.127}, "sites": [["Hf", "1a", 0, 0, 0], ["Mn", "1c", 0.5, 0.5, 0.5], ["Co", "2g", 0, 0.5, 0.2638], ["Ir", "2g", 0, 0.5, 0.7398], ["Al", "1b", 0.5, 0.5, 0], ["Al", "1d", 0, 0, 0.5]], "relaxed_in": "r²SCAN", "starting_structure": "a calculated one from the Open Quantum Materials Database"}, "ground_state": {"method": "r²SCAN", "program": "dft", "energy_above_hull_meV_per_atom": 0}, "notes_on_the_results": {"notes": ["By their coarse meshes of k-points, the list's energies can be several meV off.", "This is the lowest state found from nine collinear starts. The list's distances and energies, per Mn or Co atom, are from rougher runs with fewer k-points, on the structure relaxed from parallel spins. With the two compared states relaxed and with the full k-points, the best other state lies 48 meV per Mn or Co atom higher. The list leaves out further states, from +109 up.", "It isn't a half-metal: the minority spin has a gap of 1.23 eV, but the Fermi level lies 0.11 eV below it."]}}